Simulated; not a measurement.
{"formula": "Y2P4O13", "space_group": "C222_1", "property": "spin–orbit splittings at the band edges", "method": {"name": "r²SCAN with spin–orbit coupling", "program": "dft", "known_error": "In our tests on 11 semiconductors with no atom heavier than tellurium, r²SCAN's split-off energies were typically 5% under the measured ones (in Carrier and Wei, arXiv:cond-mat/0403409), while its gaps are usually too narrow, and its spin splittings have had only one test against measurement (Sakano et al., arXiv:1205.3005)."}, "notes": ["The bands, and so the gap, were made self-consistent with spin–orbit coupling, with no atom moved.", "The remaining notes are on the crystal's structure and ground state.", "The gap in r²SCAN is typically 20 to 30% too narrow, by our tests."], "caution": "The crystal's structure or ground state is in some doubt; see the notes after the results.", "structure": {"cell": {"a": 7.041, "b": 17.35, "c": 8.588}, "sites": [["Y", "8c", 0.2502, 0.1465, 0.1467], ["P", "8c", 0.2138, 0.4359, 0.2737], ["P", "8c", 0.2407, 0.1594, 0.5008], ["O", "4b", 0, 0.4109, 0.25], ["O", "8c", 0.0789, 0.3518, 0.9032], ["O", "8c", 0.0787, 0.1574, 0.3828], ["O", "8c", 0.2044, 0.0837, 0.6062], ["O", "8c", 0.2092, 0.1162, 0.8962], ["O", "8c", 0.2336, 0.4797, 0.7017], ["O", "8c", 0.244, 0.2278, 0.6067]], "relaxed_in": "r²SCAN", "starting_structure": "a calculated one from the Materials Project"}, "values": {"r²SCAN_gap_without_the_coupling_eV": 6.43, "r²SCAN_gap_with_the_coupling_eV": 6.43, "valence_top_at": "Γ", "conduction_bottom_at": "Γ", "valence_spin_splitting_meV": 0, "valence_spin_splitting_coefficient_α_eV_Å": "under 0.05", "conduction_spin_splitting_meV": 0, "conduction_spin_splitting_coefficient_α_eV_Å": "under 0.05"}, "ground_state": {"method": "r²SCAN", "program": "dft", "energy_above_hull_meV_per_atom": 7, "magnetic_order": "none"}, "notes_on_the_results": {"notes": ["Without the coupling, neither edge is a threefold level that lies clear of the other bands, so no split-off energy is given.", "Spins at the valence edge: the band's two branches lie within 1 meV of each other. Near Γ they have no splitting that is linear in k, or one with a coefficient under 0.05 eV Å.", "Spins at the conduction edge: the band's two branches lie within 1 meV of each other. Near Γ they have no splitting that is linear in k, or one with a coefficient under 0.05 eV Å.", "The remaining notes are on the crystal's structure and ground state.", "Learned potentials relaxed some other structures of this formula and put them higher, and DFT didn't calculate them, so one may still be lower."]}, "run_times": {"this_property": ["r²SCAN+SOC single point with band energies (38 atoms, 24 k-points, with a search for the band edges over many further k-points): 2.2 min on 16 vCPUs (AMD EPYC)."]}}